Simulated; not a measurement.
{"formula": "C10H22I2N10NiS2", "space_group": "P-1", "property": "orbital make-up of the electronic states", "method": {"name": "r²SCAN+rVV10, with Löwdin's projections of the states", "program": "our DFT code", "known_error": "In our tests on 61 crystals, our DFT code and VASP agreed within 0.05 eV on a centre and 1 point on a share nine times in ten, but another choice of orbitals often changes a share by 10 to 60% of itself, and typically moves a centre by 0.1 eV, or by 0.3 for an early metal's d and 0.7 for a metal's p."}, "notes": ["Our DFT code projects the states on free atoms' orbitals, made orthogonal by Löwdin's method, and our own script averages over energy, so counts and shares are approximate.", "A shell's centre is the mean energy of the middle 80% of its filled states, over all its element's atoms, and its marks are the means around their 10% and 90% points. Its count includes its share of the bonds, so a formally empty shell has one too.", "Energies are from the valence-band top, and states are counted down to −12 eV. A shell may have gaps between its marks, so its centre is a mean and needn't be a level. Weight in a distant band can pull a mark far out, and the centre too.", "The shares of the highest filled and the lowest empty state are means over any states that are degenerate with them. Those within 0.3 eV can differ, since a flatter band nearby can outweigh that state.", "The rest of the states lies in shells that aren't named, such as most elements' outer s, or in no orbital, as between the atoms. Most metals' empty p shells aren't projected on, so their neighbours' counts and shares take in part of that weight.", "These states are calculated without spin–orbit coupling, which would split I 5p.", "The remaining notes are on the crystal's structure and ground state.", "Without a U, the gap in r²SCAN+rVV10 of a compound with moments on an open d shell can be several times too narrow.", "r²SCAN+rVV10 can choose the wrong magnetic order, or give one to a crystal that really has none."], "caution": "Some of these results are doubtful; see the notes after them.", "values": {"filled_shells": {"Ni 3d": {"electrons_per_atom": 8.3, "centre_eV": -1.59, "lower_mark_eV": -4.6, "upper_mark_eV": -0.3}, "C 2p": {"electrons_per_atom": 2.8, "centre_eV": -5.51, "lower_mark_eV": -9.6, "upper_mark_eV": -1.6}, "N 2p": {"electrons_per_atom": 3.6, "centre_eV": -5.81, "lower_mark_eV": -10.3, "upper_mark_eV": -1.4}, "H 1s": {"electrons_per_atom": 0.6, "centre_eV": -7.11, "lower_mark_eV": -10.8, "upper_mark_eV": -4.0}, "S 3p": {"electrons_per_atom": 3.8, "centre_eV": -3.3, "lower_mark_eV": -7.0, "upper_mark_eV": -1.1}, "I 5p": {"electrons_per_atom": 5.7, "centre_eV": -0.63, "lower_mark_eV": -1.0, "upper_mark_eV": -0.4}}, "shares_within_0.3_eV_of_the_valence_band_top_percent": {"Ni 3d": 39, "N 2p": 33, "I 5p": 12, "S 3p": 4, "C 2p": 2, "H 1s": 1, "the rest": 9}, "shares_within_0.3_eV_of_the_conduction_band_bottom_percent": {"Ni 3d": 73, "N 2p": 12, "C 2p": 3, "S 3p": 2, "H 1s": 1, "the rest": 8}, "shares_of_the_highest_filled_state_percent": {"Ni 3d": 40, "N 2p": 35, "I 5p": 7, "S 3p": 6, "C 2p": 2, "H 1s": 1, "the rest": 10}, "shares_of_the_lowest_empty_state_percent": {"Ni 3d": 75, "N 2p": 14, "C 2p": 3, "H 1s": 1, "S 3p": 1, "the rest": 7}, "other_spins_edge_below_the_valence_band_top_eV": 0.25, "other_spins_edge_above_the_conduction_band_bottom_eV": 0.56, "top_and_bottom_have_opposite_spins": true}, "structure": {"cell": {"a": 7.746, "b": 8.779, "c": 8.465, "alpha": 104.08, "beta": 91.18, "gamma": 111.09}, "sites": [["Ni", "1a", 0, 0, 0], ["C", "2i", 0.1452, 0.1672, 0.3737], ["C", "2i", 0.2484, 0.5664, 0.703], ["C", "2i", 0.2311, 0.1399, 0.5054], ["C", "2i", 0.2403, 0.9824, 0.4454], ["C", "2i", 0.2728, 0.8919, 0.8518], ["N", "2i", 0.1044, 0.0354, 0.2413], ["N", "2i", 0.1208, 0.8284, 0.9136], ["N", "2i", 0.1634, 0.9249, 0.2881], ["N", "2i", 0.2634, 0.1632, 0.963], ["N", "2i", 0.3479, 0.0607, 0.8678], ["H", "2i", 0.0656, 0.7, 0.8898], ["H", "2i", 0.1141, 0.5416, 0.6379], ["H", "2i", 0.1135, 0.2754, 0.3659], ["H", "2i", 0.1563, 0.8155, 0.2069], ["H", "2i", 0.2318, 0.5321, 0.819], ["H", "2i", 0.2605, 0.2514, 0.9051], ["H", "2i", 0.2853, 0.2245, 0.6259], ["H", "2i", 0.2958, 0.9078, 0.4997], ["H", "2i", 0.3209, 0.496, 0.6263], ["H", "2i", 0.3454, 0.2297, 0.0724], ["H", "2i", 0.4747, 0.1211, 0.8338], ["S", "2i", 0.4012, 0.7843, 0.7363], ["I", "2i", 0.2949, 0.5727, 0.189]], "relaxed_in": "r²SCAN+rVV10", "starting_structure": "a measured one from the Crystallography Open Database"}, "ground_state": {"method": "r²SCAN+rVV10", "program": "our DFT code", "energy_above_hull_meV_per_atom": 206, "magnetic_order": "ferromagnetic", "kind_of_order_is_decided_in_this_method": false}, "notes_on_the_results": {"notes": ["What a shell has below the lowest energy that is counted, as in the 2s bands of N, O and F, is left out, so its count can be short. That limit may run through a band here, so the marks and centres of N 2p and H 1s may depend on it.", "The remaining notes are on the crystal's structure and ground state.", "Its volume ends 6% smaller than in the measured structure from which it began. The calculation leaves out thermal and zero-point expansion.", "The magnetic order is undecided, since the lowest states are too close to rank with confidence. The spins lie 7.7 Å or more apart and hardly couple, so they would be paramagnetic at all but the lowest temperatures."]}, "run_times": {"this_property": ["Our DFT code, r²SCAN+rVV10 single point with density of states (47 atoms, 48 k-points, 392-point k-mesh for the density of states, spin-polarised): 3.7 min on 16 vCPUs (AMD EPYC)."]}}